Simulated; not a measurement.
{"formula": "Cr3(P2O7)2", "space_group": "P2_1/c", "property": "electric field gradients and quadrupole couplings", "method": {"name": "r²SCAN+U (U = 1 eV on Cr)", "program": "dft", "known_error": "In our tests on 74 crystals, none a known magnet or with a U, 83 quadrupole couplings lay typically 10% from the measured ones, but small ones can be far off, and in four salts with nearly degenerate d orbitals Fe's Mössbauer splittings were mostly 1.6 to 3 times too large."}, "notes": ["The gradients are for atoms at rest. Vzz is the tensor's principal value of largest size. A coupling is the size of eQVzz/h, for the isotope's tabulated quadrupole moment Q (Stone, IAEA, INDC(NDS)-0833, 2021). A site's number counts its element's sites in the structure's order.", "The gradients are those of the magnetic state, whose order, uneven filling of the orbitals or slight distortion can give a site a gradient or an asymmetry that the structure's symmetry forbids. Where it makes a site's atoms differ, the largest is given. An NQR line leaves out the hyperfine field of that order, which would split it.", "The remaining notes are on the crystal's structure and ground state.", "r²SCAN+U can choose the wrong magnetic order, or give one to a crystal that really has none."], "caution": "Some of these results are doubtful; see the notes after them.", "values": {"sites": {"Cr1": {"Vzz_1e21_V_per_m2": -3.24, "asymmetry": 0.46, "isotope": "53Cr", "quadrupole_coupling_size_MHz": 11.8, "highest_NQR_line_MHz": 6.08}, "Cr2": {"Vzz_1e21_V_per_m2": -1.92, "asymmetry": 0.23, "isotope": "53Cr", "quadrupole_coupling_size_MHz": 6.96, "highest_NQR_line_MHz": 3.51}, "P1": {"Vzz_1e21_V_per_m2": 3.94, "asymmetry": 0.6}, "P2": {"Vzz_1e21_V_per_m2": 6.88, "asymmetry": 0.53}, "O1": {"Vzz_1e21_V_per_m2": 9.75, "asymmetry": 0.96, "Vzz_axis": "towards a neighbouring P", "isotope": "17O", "quadrupole_coupling_size_MHz": 6.04, "highest_NQR_line_MHz": 1.61}, "O2": {"Vzz_1e21_V_per_m2": -8.93, "asymmetry": 0.84, "Vzz_axis": "at 84° to its shortest bond (to P)", "isotope": "17O", "quadrupole_coupling_size_MHz": 5.53, "highest_NQR_line_MHz": 1.5}, "O3": {"Vzz_1e21_V_per_m2": 10.0, "asymmetry": 0.27, "Vzz_axis": "at 15° to its shortest bond (to P)", "isotope": "17O", "quadrupole_coupling_size_MHz": 6.2, "highest_NQR_line_MHz": 1.83}, "O4": {"Vzz_1e21_V_per_m2": 9.63, "asymmetry": 0.88, "Vzz_axis": "towards a neighbouring P", "isotope": "17O", "quadrupole_coupling_size_MHz": 5.96, "highest_NQR_line_MHz": 1.61}, "O5": {"Vzz_1e21_V_per_m2": 13.2, "asymmetry": 0.52, "Vzz_axis": "at 26° to its shortest bond (to P)", "isotope": "17O", "quadrupole_coupling_size_MHz": 8.16, "highest_NQR_line_MHz": 2.34}, "O6": {"Vzz_1e21_V_per_m2": 9.4, "asymmetry": 0.51, "Vzz_axis": "at 14° to its shortest bond (to P)", "isotope": "17O", "quadrupole_coupling_size_MHz": 5.82, "highest_NQR_line_MHz": 1.67}, "O7": {"Vzz_1e21_V_per_m2": 9.68, "asymmetry": 0.28, "Vzz_axis": "at 16° to its shortest bond (to P)", "isotope": "17O", "quadrupole_coupling_size_MHz": 5.99, "highest_NQR_line_MHz": 1.77}}}, "structure": {"cell": {"a": 7.253, "b": 7.898, "c": 9.309, "beta": 110.87}, "sites": [["Cr", "2a", 0, 0, 0], ["Cr", "4e", 0.1948, 0.1334, 0.5283], ["P", "4e", 0.1099, 0.709, 0.8039], ["P", "4e", 0.3992, 0.038, 0.2925], ["O", "4e", 0.0021, 0.2057, 0.8728], ["O", "4e", 0.0284, 0.5797, 0.8893], ["O", "4e", 0.1236, 0.6188, 0.3732], ["O", "4e", 0.2642, 0.0965, 0.1298], ["O", "4e", 0.3216, 0.6483, 0.8162], ["O", "4e", 0.3696, 0.1538, 0.411], ["O", "4e", 0.3891, 0.5074, 0.19]], "relaxed_in": "r²SCAN+U (U = 1 eV on Cr)", "starting_structure": "a calculated one from the Materials Project"}, "ground_state": {"method": "r²SCAN+U", "program": "dft", "energy_above_hull_meV_per_atom": 46, "magnetic_order": "ferromagnetic", "kind_of_order_is_decided_in_this_method": false}, "notes_on_the_results": {"notes": ["By Löwdin's projections, O1's p orbital along the axis of Vzz holds 1.55 electrons, and the two across it 1.78 each on average; O3's p orbital along the axis of Vzz holds 1.54 electrons, and the two across it 1.77 each on average; O5's p orbital along the axis of Vzz holds 1.48 electrons, and the two across it 1.80 each on average. These counts move charge from anions to cations, so they compare only between sites with like neighbours, and to about 0.03 electron. In our tests such counts followed large changes of a gradient, but not always those of about 10%.", "At Cr1, Cr2, P1 and P2, a coarser mesh of k-points may change the gradient by up to a quarter, or by 0.04 × 10²¹ V/m² where it is small.", "Where the asymmetry is near 1, Vzz's sign and axis say little.", "The remaining notes are on the crystal's structure and ground state.", "Another structure of this formula, one from the Materials Project in space group P-1, lies 40 meV per atom below the crystal.", "The magnetic order is undecided, since the lowest states are too close to rank with confidence.", "The electrons with a U may settle in several states, and this is the lowest that a search found in this cell.", "The ground state's Fermi level lies about 0.2 eV above a gap of about 1.7 eV, with 2 electrons between them for every 42 atoms, and about 0.2 eV below a gap of about 0.6 eV, with 2 holes between them for every 42 atoms. A functional without exact exchange, or a high symmetry, can spread out a carrier that the real crystal traps.", "The crystal comes out as a metal with its U, which suits insulators: a U favours moments, and an order of charges or orbitals that would open a gap can be missed."]}, "run_times": {"this_property": ["r²SCAN+U single point with electric field gradients, 2 runs (42 atoms, spin-polarised): 1.7 min (120 k-points) and 2.5 min (210 k-points) on 16 vCPUs (AMD EPYC).", "r²SCAN+U single point (42 atoms, 192 k-points, spin-polarised): 2.4 min on 16 vCPUs (AMD EPYC).", "Together these used 1.8 vCPU-hours."]}}